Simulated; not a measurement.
{"formula": "Sr2Ni(SeO3)2Cl2", "space_group": "P2_1/c", "property": "Bader charges", "method": {"name": "r²SCAN+U (U = 2.4 eV on Ni), with Bader's analysis of the density", "program": "our DFT code", "known_error": "In our tests on over 100 crystals, our DFT code's and VASP's mean charges of an element differed by 0.01 e in the median, and by about 0.3 e at most, in perchlorates, where our DFT code's match a calculation with all the electrons."}, "notes": ["A Bader charge is not an oxidation state: in a salt it's usually smaller, and in an alloy it also counts how the atoms share the space.", "Our own script averages the atoms' charges, and gives any maximum of the density on a bond between two like atoms of a non-metal or metalloid to those atoms.", "The remaining notes are on the crystal's structure and ground state.", "In our tests on oxides of divalent Mn or Ni, the gap in r²SCAN with a U was mostly too narrow, by up to 1.8 eV.", "r²SCAN+U can choose the wrong magnetic order, or give one to a crystal that really has none."], "structure": {"cell": {"a": 5.351, "b": 6.466, "c": 13.082, "beta": 111.37}, "sites": [["Sr", "4e", 0.2832, 0.2013, 0.7667], ["Ni", "2a", 0, 0, 0], ["Se", "4e", 0.4212, 0.74, 0.927], ["Cl", "4e", 0.0622, 0.6773, 0.1041], ["O", "4e", 0.1244, 0.6249, 0.3797], ["O", "4e", 0.3835, 0.0778, 0.1056], ["O", "4e", 0.3812, 0.5722, 0.8246]], "relaxed_in": "r²SCAN+U (U = 2.4 eV on Ni)", "starting_structure": "a calculated one from the Materials Project"}, "values": {"mean_charges_e": {"Sr": 1.69, "Ni": 1.33, "Se": 2.03, "Cl": -0.76, "O": -1.21}, "mean_basin_volumes_Å3": {"Sr": 17.3, "Ni": 9.4, "Se": 14.8, "Cl": 26.9, "O": 13.9}}, "ground_state": {"method": "r²SCAN+U", "program": "our DFT code", "energy_above_hull_meV_per_atom": 0, "magnetic_order": "antiferromagnetic"}, "run_times": {"this_property": ["Our DFT code, r²SCAN+U single point with Bader charges (52 atoms, 48 k-points, spin-polarised): 88 s on 16 vCPUs (AMD EPYC)."]}}